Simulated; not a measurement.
{"formula": "Mg12PtIn3", "space_group": "P4/mmm", "property": "relaxed structure and formation energy", "method": {"name": "r²SCAN", "program": "dft", "known_error": "On alloys and other crystals with few anions or none in our tests, it missed measured formation enthalpies by 0.05 eV per atom and volumes by 1.5% on average. Its competing phases and elements may have used any of our builds. Put on one zero, their energies agreed within 0.13 meV per atom in nine of ten, but about one magnetic run in fifty ended in another state."}, "notes": ["A learned potential took the relaxation's first steps, and DFT finished it. No distortion of lower symmetry was looked for, except any that an order of spins or orbitals brings, so the crystal may be unstable against one.", "The values with spin–orbit coupling rest on a further run, with no atom moved. All the others leave it out.", "The hull is built from a list of measured and predicted phases of these elements, in the same method. Most of those were relaxed by a learned potential and then loosely by DFT, which in a few left the potential's cell as it was.", "In our tests the cohesive energies of 22 transition metals missed by 0.4 eV per atom on average, and a compound carries its elements' errors in proportion.", "The states at the Fermi level are averaged over about 0.1 eV.", "A label such as Mg1 counts that element's sites, in the structure's order.", "The formation energy is relative to hcp Mg, fcc Pt and tetragonal In.", "Our list of phases has no other structure of this formula, so none was compared."], "values": {"formation_energy_eV_per_atom": -0.201, "energy_above_hull_meV_per_atom": 37, "cohesive_energy_eV_per_atom": 2.29, "band_gap_eV": 0.0, "states_at_fermi_level_per_eV_per_atom": 0.38, "unenhanced_sommerfeld_coefficient_mJ_per_K2_per_mol_of_atoms": 0.9, "density_g_per_cm3": 4.11, "volume_Å3_per_atom": 20.97, "magnetic_order": "none", "formation_energy_with_spin_orbit_eV_per_atom": -0.197, "band_gap_with_spin_orbit_eV": 0.0, "states_at_fermi_level_with_spin_orbit_per_eV_per_atom": 0.39, "dimensions_of_bonding": 3, "is_polar": false, "nearest_neighbours_Å": {"Mg–Mg": 2.88, "Mg–Pt": 2.88, "Mg–In": 3.11}, "neighbours": {"Mg1": "8 Mg at 2.88 Å and 4 Pt at 3.11 Å [cuboctahedron]", "Mg2 and Mg3": "4 In at 3.11 Å and 8 Mg at 3.16 Å [cuboctahedron]", "Mg4": "8 Mg (2 at 2.88, 4 at 3.11 and 2 at 3.16 Å), 2 Pt at 2.88 Å and 2 In at 3.18 Å [cuboctahedron]", "Mg5": "8 Mg (4 at 3.11 and 4 at 3.16 Å) and 4 In (2 at 3.14 and 2 at 3.16 Å) [cuboctahedron]", "Pt": "12 Mg (8 at 2.88 and 4 at 3.11 Å) [cuboctahedron]", "In1 and In2": "12 Mg at 3.11 to 3.18 Å [cuboctahedron]"}, "lowest_mixture_of_other_formulas": [{"formula": "Mg3In", "space_group": "Pm-3m", "share_of_atoms": 0.75, "formation_energy_eV_per_atom": -0.111, "structure_is_from": "the Materials Project"}, {"formula": "Mg3Pt", "space_group": "P6_3cm", "share_of_atoms": 0.25, "formation_energy_eV_per_atom": -0.62, "structure_is_from": "the Materials Project"}], "energy_above_that_mixture_meV_per_atom": 37}, "structure": {"cell": {"a": 4.399, "c": 17.34}, "sites": [["Mg", "1a", 0, 0, 0], ["Mg", "1b", 0, 0, 0.5], ["Mg", "2g", 0, 0, 0.2385], ["Mg", "4i", 0, 0.5, 0.1073], ["Mg", "4i", 0, 0.5, 0.3694], ["Pt", "1c", 0.5, 0.5, 0], ["In", "1d", 0.5, 0.5, 0.5], ["In", "2h", 0.5, 0.5, 0.2401]], "relaxed_in": "r²SCAN", "before_relaxation": {"source": "a calculated one from the Alexandria database", "space_group": "P4/mmm", "cell": {"a": 4.435, "c": 17.449}, "sites": [["Mg", "1a", 0, 0, 0], ["Mg", "1b", 0, 0, 0.5], ["Mg", "2g", 0, 0, 0.2379], ["Mg", "4i", 0, 0.5, 0.1072], ["Mg", "4i", 0, 0.5, 0.369], ["Pt", "1c", 0.5, 0.5, 0], ["In", "1d", 0.5, 0.5, 0.5], ["In", "2h", 0.5, 0.5, 0.2392]]}}, "notes_on_the_results": {"notes": ["The relaxed crystal is itself among the listed phases, one from Alexandria.", "No moments survive from a start with parallel spins."]}, "run_times": {"relaxation_and_ground_state": ["The learned potential PET-MAD, first guess at the structure, which DFT may not use (16 atoms): 13 s on 4 vCPUs (AMD EPYC).", "r²SCAN single point, 4 runs (16 atoms): from 16 s (98 k-points, light settings) to 22 s (98 k-points, spin-polarised, light settings) on 4 vCPUs (AMD EPYC), summing to 79 s.", "r²SCAN relaxation, 2 runs (16 atoms, 5 steps): 13 s (144 k-points) and 16 s (256 k-points) on 16 vCPUs (AMD EPYC).", "r²SCAN single point with band energies (16 atoms, 243 k-points, bands at 100 k-points): 18 s on 16 vCPUs (AMD EPYC).", "r²SCAN single point with density of states (16 atoms, 50 k-points, 400-point k-mesh for the density of states): 10 s on 16 vCPUs (AMD EPYC).", "r²SCAN+SOC single point with density of states (16 atoms, 50 k-points, 400-point k-mesh for the density of states): 24 s on 16 vCPUs (AMD EPYC).", "Together these used 28 vCPU-minutes."]}}